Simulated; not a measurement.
{"formula": "C7H14Ag2N4S2", "space_group": "P-1", "property": "electric field gradients and quadrupole couplings", "method": {"name": "r²SCAN+rVV10", "program": "dft", "known_error": "In our tests on 74 crystals, 83 quadrupole couplings of various elements lay typically 10% from the measured ones, and within 25% four times in five, though small ones can be far off."}, "notes": ["The gradients are for atoms at rest. Vzz is the tensor's principal value of largest size. A coupling is the size of eQVzz/h, for the isotope's tabulated quadrupole moment Q (Stone, IAEA, INDC(NDS)-0833, 2021). A site's number counts its element's sites in the structure's order.", "Our tests had no ²H, and no ¹⁴N in a molecule. Where water or a CH₃, NH₃ or NH₄ group turns, a measured coupling is an average, and can be far smaller.", "The remaining notes are on the crystal's structure and ground state.", "r²SCAN+rVV10 puts Cu's and Ag's filled d levels too high, so such a compound's gap is typically 0.6 to 1.1 eV too narrow, and can close."], "structure": {"cell": {"a": 5.872, "b": 6.732, "c": 15.628, "alpha": 85.33, "beta": 84.55, "gamma": 79.87}, "sites": [["Ag", "2i", 0.0626, 0.2313, 0.0492], ["Ag", "2i", 0.145, 0.2695, 0.5239], ["C", "2i", 0.2466, 0.763, 0.3269], ["C", "2i", 0.3635, 0.8745, 0.7934], ["C", "2i", 0.3529, 0.6743, 0.576], ["C", "2i", 0.3951, 0.6521, 0.8224], ["C", "2i", 0.4079, 0.7776, 0.0499], ["C", "2i", 0.4168, 0.0648, 0.2528], ["C", "2i", 0.4606, 0.8443, 0.2867], ["N", "2i", 0.1283, 0.875, 0.4008], ["N", "2i", 0.1717, 0.5887, 0.8529], ["N", "2i", 0.3988, 0.2557, 0.9791], ["N", "2i", 0.4816, 0.2688, 0.4583], ["H", "2i", 0.0632, 1.0196, 0.3802], ["H", "2i", 0.0821, 0.5785, 0.8013], ["H", "2i", 0.1205, 0.7692, 0.2791], ["H", "2i", 0.2023, 0.4479, 0.8831], ["H", "2i", 0.2496, 0.8876, 0.4418], ["H", "2i", 0.2225, 0.9097, 0.7502], ["H", "2i", 0.2947, 0.6047, 0.35], ["H", "2i", 0.3088, 0.9644, 0.8495], ["H", "2i", 0.2787, 0.0891, 0.2085], ["H", "2i", 0.3572, 0.1625, 0.3061], ["H", "2i", 0.4095, 0.1761, 0.6656], ["H", "2i", 0.4797, 0.5633, 0.7687], ["H", "2i", 0.4619, 0.2491, 0.7662], ["H", "2i", 0.5079, 0.6202, 0.8753], ["S", "2i", 0.1166, 0.6006, 0.6216], ["S", "2i", 0.1391, 0.8228, 0.0918]], "relaxed_in": "r²SCAN+rVV10", "starting_structure": "a measured one from the Crystallography Open Database"}, "values": {"sites": {"Ag1": {"Vzz_1e21_V_per_m2": -12.5, "asymmetry": 0.44}, "Ag2": {"Vzz_1e21_V_per_m2": -17.0, "asymmetry": 0.14}, "C1": {"Vzz_1e21_V_per_m2": 2.94, "asymmetry": 0.19}, "C2": {"Vzz_1e21_V_per_m2": -0.39, "asymmetry": 0.37}, "C3": {"Vzz_1e21_V_per_m2": -3.07, "asymmetry": 0.02}, "C4": {"Vzz_1e21_V_per_m2": 2.74, "asymmetry": 0.31}, "C5": {"Vzz_1e21_V_per_m2": -3.07, "asymmetry": 0.1}, "C6": {"Vzz_1e21_V_per_m2": -0.53, "asymmetry": 0.37}, "C7": {"Vzz_1e21_V_per_m2": -0.37, "asymmetry": 0.66}, "N1": {"Vzz_1e21_V_per_m2": -6.09, "asymmetry": 0.29, "Vzz_axis": "at 67° to the line to its nearest atom, an H", "isotope": "14N", "quadrupole_coupling_size_MHz": 3.01, "highest_NQR_line_MHz": 2.48}, "N2": {"Vzz_1e21_V_per_m2": -6.29, "asymmetry": 0.34, "Vzz_axis": "at 66° to the line to its nearest atom, an H", "isotope": "14N", "quadrupole_coupling_size_MHz": 3.11, "highest_NQR_line_MHz": 2.6}, "N3": {"Vzz_1e21_V_per_m2": -3.41, "asymmetry": 0.01, "Vzz_axis": "towards a neighbouring C", "isotope": "14N", "quadrupole_coupling_size_MHz": 1.69, "highest_NQR_line_MHz": 1.27}, "N4": {"Vzz_1e21_V_per_m2": -3.18, "asymmetry": 0.04, "Vzz_axis": "towards a neighbouring C", "isotope": "14N", "quadrupole_coupling_size_MHz": 1.57, "highest_NQR_line_MHz": 1.2}, "H1": {"Vzz_1e21_V_per_m2": 3.39, "asymmetry": 0.1, "isotope": "2H", "quadrupole_coupling_size_MHz": 0.234, "highest_NQR_line_MHz": 0.182}, "H2": {"Vzz_1e21_V_per_m2": 3.56, "asymmetry": 0.1, "isotope": "2H", "quadrupole_coupling_size_MHz": 0.246, "highest_NQR_line_MHz": 0.191}, "H3": {"Vzz_1e21_V_per_m2": 2.68, "asymmetry": 0.05, "isotope": "2H", "quadrupole_coupling_size_MHz": 0.185, "highest_NQR_line_MHz": 0.141}, "H4": {"Vzz_1e21_V_per_m2": 3.4, "asymmetry": 0.1, "isotope": "2H", "quadrupole_coupling_size_MHz": 0.235, "highest_NQR_line_MHz": 0.182}, "H5": {"Vzz_1e21_V_per_m2": 3.38, "asymmetry": 0.1, "isotope": "2H", "quadrupole_coupling_size_MHz": 0.234, "highest_NQR_line_MHz": 0.181}, "H6": {"Vzz_1e21_V_per_m2": 2.7, "asymmetry": 0.03, "isotope": "2H", "quadrupole_coupling_size_MHz": 0.186, "highest_NQR_line_MHz": 0.141}, "H7": {"Vzz_1e21_V_per_m2": 2.69, "asymmetry": 0.06, "isotope": "2H", "quadrupole_coupling_size_MHz": 0.186, "highest_NQR_line_MHz": 0.142}, "H8": {"Vzz_1e21_V_per_m2": 2.69, "asymmetry": 0.02, "isotope": "2H", "quadrupole_coupling_size_MHz": 0.186, "highest_NQR_line_MHz": 0.14}, "H9": {"Vzz_1e21_V_per_m2": 2.66, "asymmetry": 0.02, "isotope": "2H", "quadrupole_coupling_size_MHz": 0.184, "highest_NQR_line_MHz": 0.139}, "H10": {"Vzz_1e21_V_per_m2": 2.7, "asymmetry": 0.03, "isotope": "2H", "quadrupole_coupling_size_MHz": 0.186, "highest_NQR_line_MHz": 0.141}, "H11": {"Vzz_1e21_V_per_m2": 2.66, "asymmetry": 0.03, "isotope": "2H", "quadrupole_coupling_size_MHz": 0.184, "highest_NQR_line_MHz": 0.139}, "H12": {"Vzz_1e21_V_per_m2": 2.67, "asymmetry": 0.06, "isotope": "2H", "quadrupole_coupling_size_MHz": 0.185, "highest_NQR_line_MHz": 0.141}, "H13": {"Vzz_1e21_V_per_m2": 2.74, "asymmetry": 0.04, "isotope": "2H", "quadrupole_coupling_size_MHz": 0.189, "highest_NQR_line_MHz": 0.144}, "H14": {"Vzz_1e21_V_per_m2": 2.66, "asymmetry": 0.06, "isotope": "2H", "quadrupole_coupling_size_MHz": 0.184, "highest_NQR_line_MHz": 0.141}, "S1": {"Vzz_1e21_V_per_m2": 20.7, "asymmetry": 0.11, "isotope": "33S", "quadrupole_coupling_size_MHz": 34.7, "highest_NQR_line_MHz": 17.4}, "S2": {"Vzz_1e21_V_per_m2": 20.5, "asymmetry": 0.01, "isotope": "33S", "quadrupole_coupling_size_MHz": 34.3, "highest_NQR_line_MHz": 17.2}}}, "ground_state": {"method": "r²SCAN+rVV10", "program": "dft", "energy_above_hull_meV_per_atom": 166, "magnetic_order": "none"}, "notes_on_the_results": {"notes": ["By Löwdin's projections, N1's p orbital along the axis of Vzz holds 1.68 electrons, and the two across it 1.28 each on average; N2's p orbital along the axis of Vzz holds 1.69 electrons, and the two across it 1.27 each on average; N3's p orbital along the axis of Vzz holds 1.45 electrons, and the two across it 1.25 each on average. These counts move charge from anions to cations, so they compare only between sites with like neighbours, and to about 0.03 electron. In our tests such counts followed large changes of a gradient, but not always those of about 10%.", "The remaining notes are on the crystal's structure and ground state.", "Its volume ends 7% smaller than in the measured structure from which it began. The calculation leaves out thermal and zero-point expansion."]}, "run_times": {"this_property": ["r²SCAN+rVV10 single point with electric field gradients (58 atoms, 72 k-points): 31 s on 16 vCPUs (AMD EPYC).", "r²SCAN+rVV10 single point (58 atoms, 72 k-points): 53 s on 16 vCPUs (AMD EPYC).", "Together these used 22 vCPU-minutes."]}}